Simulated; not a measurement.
{"formula": "Ba2AuN2", "space_group": "C2/c", "property": "band gap", "method": {"name": "HSE06, without phonons or spin–orbit coupling", "program": "dft", "known_error": "In our tests HSE06 left no gap in two magnets that are measured to have one of about 1 eV or more."}, "notes": ["The calculation keeps the crystal's symmetry, so it could miss a gap that needs orbitals or charges to order, or atoms to pair.", "The remaining notes are on the crystal's structure and ground state.", "r²SCAN can give a metal moments that are too large, or that the real one lacks, and can choose the wrong order."], "caution": "The crystal's structure or ground state is in some doubt; see the notes after the results.", "structure": {"cell": {"a": 15.735, "b": 4.388, "c": 7.364, "beta": 101.54}, "sites": [["Ba", "8f", 0.1474, 0.1892, 0.145], ["Au", "4e", 0, 0.6782, 0.25], ["N", "8f", 0.2274, 0.3578, 0.5234]], "relaxed_in": "r²SCAN", "starting_structure": "a guess, made by putting other elements into another crystal's structure, and relaxing or resizing it with learned potentials"}, "values": {"band_gap_eV": 0.0, "sizes_of_the_largest_moments_within_atomic_spheres_μB": {"N": 0.23}}, "ground_state": {"method": "r²SCAN", "program": "dft", "energy_above_hull_meV_per_atom": 34, "band_gap_eV": 0.0, "band_gap_with_spin_orbit_eV": 0.0, "magnetic_order": "ferromagnetic", "kind_of_order_is_decided_in_this_method": false}, "notes_on_the_results": {"notes": ["It isn't counted as a half-metal in HSE06: the majority spin has a gap of 0.18 eV, but the Fermi level lies at or beyond its upper edge.", "The remaining notes are on the crystal's structure and ground state.", "The magnetic order is undecided, since a rougher run with opposed spins, which are slight within the atomic spheres, ended near or below parallel spins and wasn't followed up.", "In its magnetic order, a distortion strains the crystal by up to 0.6% and shifts atoms by up to 0.07 Å, which is averaged out in the structure that is given."]}, "run_times": {"this_property": ["HSE06 single point with band energies (20 atoms, 36 k-points, bands at 13 k-points, spin-polarised): 19 min on 32 vCPUs (AMD EPYC)."]}}